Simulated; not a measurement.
{"formula": "C28H20N2O4", "space_group": "P-1", "property": "band gap", "method": {"name": "HSE06, without phonons or spin–orbit coupling, but for the values that name the coupling", "program": "dft", "known_error": ""}, "notes": ["Coordinates of k are in the reciprocal axes of the conventional cell."], "values": {"band_gap_eV": 3.11, "gap_type": "indirect", "valence_top_at": "zone-boundary point k = (0, 0.5, 0)", "conduction_bottom_at": "zone-boundary point k = (0.5, 0.5, 0.5)", "least_direct_gap_eV": 3.24, "least_direct_gap_at": "zone-boundary point k = (0, 0, 0.5)", "band_gap_with_spin_orbit_eV": 3.11}, "structure": {"cell": {"a": 5.471, "b": 7.958, "c": 13.162, "alpha": 73.22, "beta": 82.24, "gamma": 74.44}, "sites": [["C", "2i", -0.002, 0.0986, 0.114], ["C", "2i", 0.0197, 0.7175, 0.6314], ["C", "2i", 0.0608, 0.5322, 0.676], ["C", "2i", 0.0612, 0.7596, 0.306], ["C", "2i", 0.0751, 0.7133, 0.9286], ["C", "2i", 0.095, 0.5625, 0.3483], ["C", "2i", 0.172, 0.9819, 0.8108], ["C", "2i", 0.1732, 0.1923, 0.4381], ["C", "2i", 0.2355, 0.9904, 0.0797], ["C", "2i", 0.2903, 0.471, 0.4165], ["C", "2i", 0.3064, 0.6124, 0.8977], ["C", "2i", 0.3288, 0.2864, 0.4621], ["C", "2i", 0.4054, 0.8835, 0.7804], ["C", "2i", 0.4729, 0.6977, 0.8242], ["H", "2i", 0.0544, 0.3493, 0.0124], ["H", "2i", 0.1371, 0.7921, 0.6513], ["H", "2i", 0.2119, 0.4613, 0.7293], ["H", "2i", 0.202, 0.0478, 0.4728], ["H", "2i", 0.2795, 0.8437, 0.1119], ["H", "2i", 0.3605, 0.4671, 0.9317], ["H", "2i", 0.3433, 0.3797, 0.1986], ["H", "2i", 0.4089, 0.5484, 0.4323], ["H", "2i", 0.4791, 0.2169, 0.5164], ["H", "2i", 0.5337, 0.9536, 0.7249], ["O", "2i", 0.1166, 0.1686, 0.7679], ["O", "2i", 0.175, 0.8497, 0.3323], ["N", "2i", 0.3937, 0.0634, 0.011]], "relaxed_in": "r²SCAN+rVV10", "starting_structure": "a measured one from the Crystallography Open Database"}, "ground_state": {"method": "r²SCAN+rVV10", "program": "dft", "energy_above_hull_meV_per_atom": 243, "band_gap_eV": 2.45, "magnetic_order": "none"}, "notes_on_the_results": {"notes": ["Spin–orbit coupling doesn't change the gap in r²SCAN on this structure, and so is taken not to change HSE06's."]}, "run_times": {"this_property": ["HSE06 single point with band energies (54 atoms, 24 k-points, bands at 5 k-points): 28 s on 32 vCPUs (AMD EPYC).", "r²SCAN single point, 2 runs (54 atoms): 8 s (24 k-points) and 14 s (100 k-points) on 16 vCPUs (AMD EPYC).", "r²SCAN single point with band energies, 2 runs (54 atoms, 24 k-points): 15 s (bands at 51 k-points) and 23 s (bands at 111 k-points) on 16 vCPUs (AMD EPYC).", "r²SCAN+SOC single point with band energies (54 atoms, 24 k-points, with a search for the band edges over many further k-points): 19 s on 16 vCPUs (AMD EPYC).", "Together these used 36 vCPU-minutes.", "Of these, the runs added for a study of the band edges with spin–orbit coupling (methods run: r²SCAN, r²SCAN+SOC) used 21 vCPU-minutes.", "A calculation may also rest on runs that weren't added for it."]}}